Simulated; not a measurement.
{"formula": "MnCr2GeSe6", "space_group": "R3", "property": "spontaneous polarisation and its reversal", "method": {"name": "r²SCAN, with a search for a non-polar structure from which the Berry phase could be followed, at 0 K", "program": "The DFT code, with our own scripts for that search", "known_error": "The error of these figures isn't known, since our tests against measurement counted no such run."}, "notes": ["The search went on to far references, which take a large shear, or a shift of over 1.2 Å for some atom or 0.56 Å as a root mean square.", "Of four far references that were found, DFT was given only the two that a learned potential, PET-OMat, chose after relaxing each itself. No value here is the potential's.", "References were sought only in the cell of the crystal's magnetic order. An antipolar order that needs a larger cell wasn't tried, and could lie far lower, even below the crystal.", "The remaining notes are on the crystal's structure and ground state.", "r²SCAN can choose the wrong magnetic order, or give one to a crystal that really has none."], "caution": "Some of these results are doubtful; see the notes after them.", "structure": {"cell": {"a": 6.452, "c": 17.436}, "sites": [["Mn", "3a", 0, 0, 0], ["Cr", "3a", 0, 0, 0.1937], ["Cr", "3a", 0, 0, 0.6927], ["Ge", "3a", 0, 0, 0.5009], ["Se", "9b", 0.032, 0.6782, 0.2659], ["Se", "9b", 0.0277, 0.3552, 0.7666]], "relaxed_in": "r²SCAN", "starting_structure": "a calculated one from the Alexandria database"}, "values": {"spontaneous_polarisation_μC_per_cm2": null, "switching_barrier_upper_bound_meV_per_atom": null, "polar_well_depth_upper_bound_meV_per_atom": null, "ideal_switching_field_upper_bound_MV_per_cm": null}, "ground_state": {"method": "r²SCAN", "program": "dft", "energy_above_hull_meV_per_atom": 125, "magnetic_order": "antiferromagnetic", "kind_of_order_is_decided_in_this_method": false}, "notes_on_the_results": {"notes": ["Those differ slightly, which adds to the error of any difference between the runs, and can by itself fail a check.", "No firm polarisation or barrier is given. The reference is a non-polar structure halfway to the reversed crystal, but it came out with no gap, or one under 0.15 eV, which in a magnet may be a failing of the calculation. Followed across the little gap that is left, its path gives a polarisation of 58.9 μC/cm² along +c and a barrier of 163 meV per atom, which are too unsure to be given as values. Each atom is taken straight to a nearby place of its kind in the reversed copy, so routes on which a group turns far, and most on which layers slide, aren't tried.", "Relaxed with its symmetry held, the reference has space group R32, and came out 163 meV per atom above the crystal.", "With its own axes and origin, it has a = 6.545 Å and c = 17.575 Å, with Mn at 3a (0, 0, 0), Cr at 6c (0, 0, 0.2553), Ge at 3b (0, 0, 0.5), Se at 9d (0.6297, 0, 0) and Se at 9e (0.3604, 0, 0.5).", "This reference did relax, but we give no depth for the polar well where a calculation on its route failed or is in doubt.", "A far one, in space group R32, lies 161 meV per atom above the crystal. It gives no polarisation, since it came out with no gap, or one under 0.15 eV, which in a magnet may be a failing of the calculation.", "A far one, in space group P-1, lies 239 meV per atom above the crystal. It gives no polarisation, since it came out with no gap, or one under 0.15 eV, which in a magnet may be a failing of the calculation.", "The remaining notes are on the crystal's structure and ground state.", "Against the structure on which the magnetic orders were first compared, the lowest one's relaxation shifts atoms by up to 0.07 Å.", "Calculated moments can open a gap as narrow as this crystal's in one that is really a metal, as r²SCAN's do in TaSe₂, though a real gap may also be wider."]}, "run_times": {"this_property": ["r²SCAN relaxation, 8 runs (20 atoms, spin-polarised): from 16 s (98 k-points, 3 steps) to 2.3 min (60 k-points, 14 steps) on 16 vCPUs (Intel Xeon), summing to 6.3 min.", "r²SCAN single point, 4 runs (20 atoms, spin-polarised): from 18 s (100 k-points) to 2.3 min (256 k-points) on 16 vCPUs (Intel Xeon), summing to 5.5 min.", "r²SCAN single point with band energies, 5 runs (20 atoms, spin-polarised): from 34 s (100 k-points, bands at 25 k-points) to 2.0 min (256 k-points, bands at 45 k-points) on 16 vCPUs (Intel Xeon), summing to 7.0 min.", "r²SCAN single point with Berry-phase polarisation, 3 runs (20 atoms, 4×4×4 k-mesh, spin-polarised): 2.8 to 3.0 min each on 16 vCPUs (Intel Xeon), summing to 8.7 min.", "r²SCAN single point with Berry-phase polarisation, 4 runs (20 atoms, 4×4×4 k-mesh, spin-polarised): 19 to 27 s each on 16 vCPUs (Intel Xeon), summing to 90 s.", "The learned potential PET-OMat, screening of polarisation-switching paths (20 atoms, 4 paths): 23 s on 4 vCPUs (AMD EPYC).", "Together these used 7.8 vCPU-hours."]}}